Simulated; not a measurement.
{"formula": "Ti6BiSb", "space_group": "Amm2", "property": "magnetic moments under pressure", "method": {"name": "r²SCAN, from cells of slightly less and more volume with the shape and atoms relaxed, at 0 K", "program": "dft", "known_error": "In our tests of r²SCAN on three strongly magnetic metals, the net moment's fall with pressure was within 12% of the measured one in two of them, but three times too small in YFe₂, and in 29 crystals whose d ln m/d ln V was 1 or more, another meta-GGA found no magnetic order in half, and typically differed by a factor of two in the rest."}, "notes": ["The values leave out spin–orbit coupling.", "The remaining notes are on the crystal's structure and ground state.", "r²SCAN can give a metal moments that are too large, or that the real one lacks, and can choose the wrong order."], "caution": "The crystal's structure or ground state is in some doubt; see the notes after the results.", "values": {"log_moment_slope_with_log_volume": 4.24, "hydrostatic_bulk_modulus_GPa": 109}, "structure": {"cell": {"a": 4.778, "b": 6.21, "c": 9.827}, "sites": [["Ti", "2a", 0, 0, 0], ["Ti", "2b", 0.5, 0, 0.2598], ["Ti", "4d", 0, 0.2349, 0.724], ["Ti", "4e", 0.5, 0.242, 0.5384], ["Bi", "2a", 0, 0, 0.4615], ["Sb", "2b", 0.5, 0, 0.7985]], "relaxed_in": "r²SCAN", "starting_structure": "a calculated one from the Alexandria database"}, "ground_state": {"method": "r²SCAN", "program": "dft", "energy_above_hull_meV_per_atom": 27, "magnetic_order": "antiferromagnetic"}, "notes_on_the_results": {"notes": ["With 2% less and more volume (steps of 0.02 in ln V), and the shape and atoms relaxed, in the same magnetic order, the pressure changes by +2.29 and −2.07 GPa, which is a bulk modulus of 109 GPa. Each 1% of volume changes a by 0.30%, b by 0.31% and c by 0.39%.", "The integral of the spin density's size, which is 0.51 μB per atom, changes by −8.06% when squeezed and by +8.91% when stretched, so d ln m/d ln V is 4.24.", "The remaining notes are on the crystal's structure and ground state.", "Another structure of this formula, one from our own calculations in space group F4_132, lies 18 meV per atom below the crystal.", "In its magnetic order, a distortion strains the crystal by up to 1.2% and shifts atoms by up to 0.05 Å, which is averaged out in the structure that is given."]}, "run_times": {"this_property": ["r²SCAN relaxation in a fixed cell, 7 runs (16 atoms, 320 k-points, spin-polarised): from 91 s (3 steps) to 3.7 min (5 steps) on 16 vCPUs (AMD EPYC), summing to 17 min."]}}